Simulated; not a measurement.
{"title": "Ge₂H₅* + H* → GeH₂* + GeH₄(g), at two bonded surface atoms (Ge–Ge₂H₅ and Ge–H) on otherwise H-covered Si(110)", "sort": "elimination from an adsorbed fragment", "process": "epitaxy on Si from the vapour, or its doping, pretreatment or contamination", "equation": "Ge₂H₅* + H* → GeH₂* + GeH₄(g)", "surface": "H-covered Si(110): unreconstructed. Each dangling bond bears H, except at the reacting site. The site is two bonded surface atoms (Ge and Ge), of which the first bears Ge₂H₅ and the second H. In the equation, * marks a group on the surface.", "series": [{"series": "elimination from an adsorbed fragment, as the reaction changes (crystal: Si; face: (110); cover of the other sites: H; site: two bonded surface atoms; site's atoms: Ge and Ge)", "what_changes": "the reaction", "here": "Ge₂H₅* + H* → GeH₂* + GeH₄(g), at two bonded surface atoms (Ge–Ge₂H₅ and Ge–H)"}, {"series": "elimination from an adsorbed fragment, as the face changes (reaction: Ge₂H₅* + H* → GeH₂* + GeH₄(g); crystal: Si; cover of the other sites: H; site's atoms: Ge and Ge)", "what_changes": "the face", "here": "(110), at two bonded surface atoms (Ge–Ge₂H₅ and Ge–H)"}, {"series": "elimination from an adsorbed fragment, as the site's atoms change (reaction: Ge₂H₅* + H* → GeH₂* + GeH₄(g); crystal: Si; face: (110); cover of the other sites: H; site: two bonded surface atoms)", "what_changes": "the site's atoms", "here": "at two bonded surface atoms (Ge–Ge₂H₅ and Ge–H)"}], "method": {"slab": "The slab has 5 atomic layers, and was built at the bulk's r²SCAN+rVV10 lattice constants. Its lowest layer is held, as is the underside's ending of H. The top's reconstruction and cover were chosen, and weren't tested against others. For this record DFT relaxed all but the 24 held atoms of the slab's 90 (Ge₄Si₅₈H₂₈), in a periodic cell of 11.53 by 10.87 Å at 90° (1.25 nm²) that is 27.5 Å high. Any DFT that went into making the slab beforehand, as for its lattice constants, was done in our DFT code, another plane-wave PAW code.", "dft": "Plane-wave PAW DFT in VASP 6.6.1, with a cutoff of 500 eV, a 2×2 mesh of k-points shifted from Γ by 0.5 and 0.5 of a step, Gaussian smearing of 0.02 eV and a dipole correction. Each gas is one molecule in a box, at the same cutoff. The PAW datasets are VASP's Ge_d, H_GW and Si, whose projectors are applied in real space on slabs. Structures were converged on r²SCAN+rVV10's own forces, to 0.03 eV/Å unless a doubt says otherwise, by our optimiser, in which a learned potential only chooses the next point. Each energy is then a single point from a fresh start, with its total moment held at a whole number. Where a closed shell on a slab had orbitals that polarise easily, or a narrow gap, a start with opposed moments was tried too, and a triplet if that won, if the gap was narrow or, in r²SCAN+rVV10, if one atom had filled and empty levels close together. A molecule with a small gap was tried at other total moments. Other methods began from r²SCAN+rVV10's moments, and on a slab kept an open shell's total. The lowest state is given, and that search can miss a lower one. The values in HSE06-D3(BJ), rev-vdW-DF2 and RPBE are such single points on r²SCAN+rVV10's structures, and not those methods' own minima or saddles. RPBE has no dispersion term, so can put a state that dispersion binds, as it does a large adsorbed molecule, far too high. Short launches in RPBE start each run, seed its spins, and print the charges of r²SCAN+rVV10's orbitals, which they then hold still. Their energies and forces, of which VASP can warn, aren't used.", "search": "Paths were searched with the potential PET-MAD (PET-MAD-S 1.6, learned from r²SCAN without spin), with D3(BJ) added. From 2 choices of reacting atoms it relaxed 124 poses with the bonds half made, tried to climb from 7 of them to saddles, and drove the bonds from 10 other starts, and found 12 paths, repeats included. The choices were of these sorts: the group's GeH₃ leaves with the other site's H; the group's GeH₃ leaves with the other site's H, and its Ge atom bonds to that site. 2 of the lowest paths were then tried in DFT. The record gives one that runs downhill from the gas if there is one, and otherwise the lowest, preferring those without side reactions. Each saddle has a negative curvature in DFT, and was followed down on both sides. A lower path, or another reaction altogether, may exist.", "clusters": "A value “on a cluster” is the slab's in HSE06-D3(BJ), plus the named method's less HSE06-D3(BJ)'s on H14Ge4Si2, which is cut from each structure around the reacting atoms, with H on its 7 cut bonds. A gas is its own cluster. Those runs are PySCF's, all-electron and scalar-relativistic (X2C), with density fitting and no counterpoise correction. The functionals are in x2c-TZVPPall with added diffuse functions, and the VV10 and rVV10 terms are evaluated on densities that were converged without them. CCSD(T) is on restricted Hartree–Fock orbitals in x2c-TZVPPall, with a frozen core, and without the empty natural orbitals that MP2 and HSE06 hardly fill. MP2 adds those orbitals and the step to x2c-QZVPPall with diffuse functions, without extrapolating. Whatever the cluster leaves out, such as most of a molecule's binding by dispersion, stays the hybrid's. As a test of the cut, the change from r²SCAN+rVV10 to HSE06-D3(BJ) in the barrier differs by 0.01 eV between cluster and slab, or 1% of that value. In six other cases, ωB97M-V's values on a cluster lay a mean 0.07 eV (6%) from its values on the whole slab in our DFT code, mostly binding more, and 0.19 eV (25%) for one adsorption.", "zero_point_terms": "They are harmonic, from the vibrations of 13 atoms at and around the reacting bonds, with all the others held. Each is for r²SCAN+rVV10's own states, and needn't suit a method whose value is between others. DFT's are from central differences of 0.03 Å, which soften the turning of an X–H, so that a free H₂'s or HF's reads up to about 200i cm⁻¹. "}, "known_errors": ["This sort of step hasn't been checked against measurements. Where 17 of our saddles' energies from the gas were set against experiments, mostly for small molecules on silicon and metals, r²SCAN+rVV10 was off by 0.38 eV on average (70% of their mean size), and too low in 16. On the same structures the error was 0.30 eV (55%) in rev-vdW-DF2, 0.28 eV (51%) in RPBE. These checks, and any counts of repeated searches, are from calculations in our DFT code, another code. On our DFT code's structures for 81 cases, VASP's barriers and energies differed from that code's by a mean 0.016 eV in r²SCAN+rVV10 (1.4% of their mean size), by 0.009 eV or less in HSE06-D3(BJ) and RPBE (under 1%), and by 0.031 eV in rev-vdW-DF2 (3%). In the 38 quickest of 64 cases that were repeated whole, r²SCAN+rVV10's values differed by a median 0.013 eV (1%). But three of those searches ended with another path or site, and had values up to fourfold, or 1.5 eV, apart.", "In 94 random steps of this kind, a second search with two to four times the tries found a path more than 0.1 eV lower, or one with no barrier, in 6, where barriers averaged 1.0 eV. Six slower ones hadn't ended, and neither search can find a mechanism that wasn't among its routes.", "In our DFT code, a finer k-mesh moved barriers and reaction energies by under 0.01 eV on average (under 1%), and by 0.17 eV at most.", "Energies are electronic ones, extrapolated to no smearing, with no zero-point, thermal or entropy terms and no spin–orbit coupling. They hold for this slab and coverage, and the slab's size wasn't varied for this case."], "doubts": ["Some of these results are doubtful; see the notes after them."], "reacting_bonds": {"site_and_mechanism": "the group's GeH₃ leaves with the other site's H, and its Ge atom bonds to that site", "bonds_to_form": ["Ge85–H83", "Ge84–Ge2"], "bonds_to_break": ["Ge84–Ge85", "Ge2–H83"]}, "outcome": "Two saddles were found on the path.", "values": [{"quantity": "barrier", "definition": "The energy of saddle 2 less that of the surface before the step. It's the path's largest rise from a minimum to a later saddle. In CCSD(T) on a cluster, HSE06-D3(BJ), rev-vdW-DF2, RPBE and ωB97M-V on a cluster, another of the path's saddles or minima gives a larger value, which is the one given.", "eV": {"r²SCAN+rVV10": 2.26, "CCSD(T) on a cluster": 2.52, "HSE06-D3(BJ)": 2.27, "rev-vdW-DF2": 2.0, "RPBE": 2.04, "ωB97M-V on a cluster": 2.55}, "agreement": "The slab's 3 methods with dispersion span 0.27 eV, or 12% of r²SCAN+rVV10's value.", "zero_point_term_to_add_eV": {"r²SCAN+rVV10": -0.07}}, {"quantity": "reverse barrier", "definition": "The energy of saddle 2 less that of the path's end. It's the largest such rise on the way back from the path's end. In CCSD(T) on a cluster, HSE06-D3(BJ), rev-vdW-DF2, RPBE and ωB97M-V on a cluster, another of the path's saddles or minima gives a larger value, which is the one given.", "eV": {"r²SCAN+rVV10": 0.67, "CCSD(T) on a cluster": 0.89, "HSE06-D3(BJ)": 0.63, "rev-vdW-DF2": 0.51, "RPBE": 0.6, "ωB97M-V on a cluster": 0.87}, "agreement": "The slab's 3 methods with dispersion span 0.16 eV, or 24% of r²SCAN+rVV10's value.", "zero_point_term_to_add_eV": {"r²SCAN+rVV10": -0.04}}, {"quantity": "reaction energy", "definition": "The energy of the products apart less that of the surface before the step. It's negative where the step releases energy. The surface after was relaxed from this path's end, and may not be in its lowest form.", "eV": {"r²SCAN+rVV10": 1.76, "CCSD(T) on a cluster": 1.84, "HSE06-D3(BJ)": 1.89, "rev-vdW-DF2": 1.66, "RPBE": 1.31, "ωB97M-V on a cluster": 1.9}, "agreement": "The slab's 3 methods with dispersion agree on the sign, and span 0.23 eV, or 13% of r²SCAN+rVV10's value. RPBE, without dispersion, has the same sign as r²SCAN+rVV10.", "zero_point_term_to_add_eV": {"r²SCAN+rVV10": -0.05}}, {"quantity": "reaction energy before anything leaves", "definition": "The energy of the path's end less that of the surface before the step.", "eV": {"r²SCAN+rVV10": 1.59, "CCSD(T) on a cluster": 1.63, "HSE06-D3(BJ)": 1.64, "rev-vdW-DF2": 1.49, "RPBE": 1.44, "ωB97M-V on a cluster": 1.68}, "agreement": "The slab's 3 methods with dispersion agree on the sign, and span 0.15 eV, or 9% of r²SCAN+rVV10's value. RPBE, without dispersion, has the same sign as r²SCAN+rVV10.", "zero_point_term_to_add_eV": {"r²SCAN+rVV10": -0.03}}, {"quantity": "desorption energy of what leaves", "definition": "The energy of the products apart less that of the path's end. It includes the surface's relaxation afterwards, and no barrier to it was searched for.", "eV": {"r²SCAN+rVV10": 0.17, "CCSD(T) on a cluster": 0.21, "HSE06-D3(BJ)": 0.24, "rev-vdW-DF2": 0.17, "RPBE": -0.12, "ωB97M-V on a cluster": 0.22}, "agreement": "The slab's 3 methods with dispersion agree on the sign, and span 0.07 eV, or 41% of r²SCAN+rVV10's value. RPBE, without dispersion, has the opposite sign to r²SCAN+rVV10.", "zero_point_term_to_add_eV": {"r²SCAN+rVV10": -0.03}}], "rate_constants": {"about": "log₁₀ of rates in s⁻¹ over one saddle at one site, by harmonic transition-state theory. Each takes its method's energies, and r²SCAN+rVV10's quantum vibrations of the atoms that the zero-point terms cover, with those under 50 cm⁻¹ raised to that. The spread is that of the methods with dispersion. It isn't the whole error, since tunnelling, other paths, anharmonic motion and the other atoms' entropy are left out. None is given where a barrier is too low for the theory, or from a molecule that the method binds by under 3kT. They haven't been checked against measurements, and aren't rates of growth or etching.", "tables": [{"of": "From the surface before the step over saddle 2. In CCSD(T) on a cluster, HSE06-D3(BJ), rev-vdW-DF2, RPBE and ωB97M-V on a cluster another saddle or minimum gives a larger rise, so there the step is probably slower.", "rates": [{"celsius": 400, "log10_per_second": {"r²SCAN+rVV10": -2.2, "CCSD(T) on a cluster": -3.0, "HSE06-D3(BJ)": -2.1, "rev-vdW-DF2": 0.2, "RPBE": 0.7, "ωB97M-V on a cluster": -2.5}, "spread_in_decades": 3.2}, {"celsius": 600, "log10_per_second": {"r²SCAN+rVV10": 1.6, "CCSD(T) on a cluster": 1.0, "HSE06-D3(BJ)": 1.8, "rev-vdW-DF2": 3.5, "RPBE": 3.9, "ωB97M-V on a cluster": 1.5}, "spread_in_decades": 2.5}, {"celsius": 800, "log10_per_second": {"r²SCAN+rVV10": 4.1, "CCSD(T) on a cluster": 3.6, "HSE06-D3(BJ)": 4.2, "rev-vdW-DF2": 5.6, "RPBE": 5.9, "ωB97M-V on a cluster": 3.9}, "spread_in_decades": 2.0}, {"celsius": 1000, "log10_per_second": {"r²SCAN+rVV10": 5.7, "CCSD(T) on a cluster": 5.3, "HSE06-D3(BJ)": 5.8, "rev-vdW-DF2": 7.0, "RPBE": 7.3, "ωB97M-V on a cluster": 5.6}, "spread_in_decades": 1.7}]}, {"of": "Backwards from the path's end over saddle 2. The molecule can desorb instead, so this doesn't rank gases by how readily they react. In CCSD(T) on a cluster, HSE06-D3(BJ), rev-vdW-DF2, RPBE and ωB97M-V on a cluster another saddle or minimum gives a larger rise, so there the step is probably slower.", "rates": [{"celsius": 400, "log10_per_second": {"r²SCAN+rVV10": null, "CCSD(T) on a cluster": 7.3, "HSE06-D3(BJ)": 8.3, "rev-vdW-DF2": null, "RPBE": null, "ωB97M-V on a cluster": 8.2}}]}]}, "notes": ["The first search's path had its top at +2.26 eV from the surface before the step in r²SCAN+rVV10, and a saddle at which none of the step's bonds was clearly changing. So the search was repeated from another seed. That gave a path whose saddles and end reach +2.21 eV, and whose last energy, with any further reactions, is +2.14 eV. It was less sound or not clearly better, so this record gives the first. The first's last energy is +1.76 eV.", "HSE06-D3(BJ)'s exact exchange is on VASP's coarser grid (PRECFOCK = Fast). "], "states": {"about": "All of these are r²SCAN+rVV10's, unless a key names another method. An atom's number is its place in the cell, and a bonded neighbour is any atom within about 1.3 times the sum of the covalent radii, which at a saddle can be a mere contact. Energies count from the surface before the step, with any arriving gas far away. An imaginary wavenumber is from DFT's curvature along a direction that the optimiser's model gave, so its size is roughly a lower limit. Stiff vibrations are the harmonic ones above 1300 cm⁻¹, of the atoms around the reacting bonds alone. A slab's gap and edges are those of the whole thin slab at its k-points, surface states and underside included, so they aren't the material's own. Those points omit Γ, so they can overstate even the slab's gap, and serve only to compare states. Where a molecule has no bound empty level, its LUMO is a state of its box. The dipole is the whole cell's, and is positive where its positive end is on top. Bader's charges are left out where their basins were doubtful, and on a slab with covalent bonds between like atoms, where their signs can mislead. Hirshfeld's are on another scale, and are usually several times smaller. ", "in_order": [{"state": "the surface before the step", "is": "a minimum", "energy_eV": 0.0, "lengths_Å": {"Ge85–H83": 4.16, "Ge84–Ge2": 3.74, "Ge84–Ge85": 2.41, "Ge2–H83": 1.54}, "stiff_vibrations_per_cm": [2048, 2097, 2121, 2125, 2141, 2146, 2152], "bonded_neighbours_Å": {"Ge2": "H83 1.54, Si14 2.37, Si4 2.38, Ge5 2.42", "H83": "Ge2 1.54", "Ge84": "H89 1.53, H90 1.53, Ge85 2.41, Ge5 2.43", "Ge85": "H88 1.53, H87 1.53, H86 1.53, Ge84 2.41"}, "hirshfeld_charges_e": {"Ge2": 0.05, "H83": -0.06, "Ge84": 0.12, "Ge85": 0.18}, "gap_eV": {"r²SCAN+rVV10": 2.04, "HSE06-D3(BJ)": 2.48}, "band_edges_from_the_vacuum_eV": {"r²SCAN+rVV10": {"highest_filled": -5.29, "lowest_empty": -3.25}, "HSE06-D3(BJ)": {"highest_filled": -5.54, "lowest_empty": -3.06}}, "dipole_e_Å": 0.0}, {"state": "the path's start", "is": "a minimum", "energy_eV": 0.0, "lengths_Å": {"Ge85–H83": 3.26, "Ge84–Ge2": 3.9, "Ge84–Ge85": 2.41, "Ge2–H83": 1.54}}, {"state": "saddle 1", "is": "a saddle", "energy_eV": 2.24, "lengths_Å": {"Ge85–H83": 1.64, "Ge84–Ge2": 3.66, "Ge84–Ge85": 2.91, "Ge2–H83": 2.16}, "angles_deg": {"Ge84–Ge85–H83": 48, "Ge2–H83–Ge85": 144, "Ge85–Ge84–Ge2": 66, "H83–Ge2–Ge84": 33}, "imaginary_wavenumber_per_cm": 615, "stiff_vibrations_per_cm": [1514, 2059, 2099, 2102, 2105, 2162, 2186], "bonded_neighbours_Å": {"Ge2": "Si4 2.41, Si14 2.42, Ge5 2.45", "H83": "Ge85 1.64", "Ge84": "H90 1.53, H89 1.54, Ge5 2.41, Ge85 2.91", "Ge85": "H88 1.52, H86 1.52, H87 1.53, H83 1.64, Ge84 2.91"}, "hirshfeld_charges_e": {"Ge2": -0.05, "H83": -0.05, "Ge84": 0.23, "Ge85": 0.26}, "gap_eV": {"r²SCAN+rVV10": 1.58, "HSE06-D3(BJ)": 1.96}, "dipole_e_Å": 0.39}, {"state": "intermediate 1", "is": "a minimum", "energy_eV": 1.9, "lengths_Å": {"Ge85–H83": 1.55, "Ge84–Ge2": 4.21, "Ge84–Ge85": 3.66, "Ge2–H83": 3.22}, "other_bonds_since_the_reactants": "H79–Ge84 formed"}, {"state": "saddle 2", "is": "a saddle", "energy_eV": 2.26, "lengths_Å": {"Ge85–H83": 1.54, "Ge84–Ge2": 3.5, "Ge84–Ge85": 3.86, "Ge2–H83": 3.2}, "angles_deg": {"Ge84–Ge85–H83": 27, "Ge2–H83–Ge85": 96, "Ge85–Ge84–Ge2": 60, "H83–Ge2–Ge84": 45}, "stiff_vibrations_per_cm": [2054, 2070, 2108, 2111, 2135, 2173, 2183], "bonded_neighbours_Å": {"Ge2": "Si4 2.44, Si14 2.47, Ge5 2.56", "H83": "Ge85 1.54", "Ge84": "H90 1.53, H89 1.54, Ge5 2.35", "Ge85": "H88 1.52, H86 1.52, H87 1.53, H83 1.54"}, "hirshfeld_charges_e": {"Ge2": -0.05, "H83": -0.07, "Ge84": 0.29, "Ge85": 0.25}, "gap_eV": {"r²SCAN+rVV10": 0.92, "HSE06-D3(BJ)": 1.34}, "dipole_e_Å": 0.26}, {"state": "the path's end", "is": "a minimum", "energy_eV": 1.59, "lengths_Å": {"Ge85–H83": 1.52, "Ge84–Ge2": 2.43, "Ge84–Ge85": 4.68, "Ge2–H83": 4.99}, "stiff_vibrations_per_cm": [2083, 2125, 2143, 2155, 2159, 2164, 2168], "bonded_neighbours_Å": {"Ge2": "Si14 2.37, Si4 2.37, Ge84 2.43, Ge5 2.47", "H83": "Ge85 1.52", "Ge84": "H90 1.53, H89 1.53, Ge5 2.41, Ge2 2.43", "Ge85": "H83 1.52, H88 1.52, H87 1.52, H86 1.52"}, "hirshfeld_charges_e": {"Ge2": -0.04, "H83": -0.06, "Ge84": 0.16, "Ge85": 0.24}, "gap_eV": {"r²SCAN+rVV10": 1.76, "HSE06-D3(BJ)": 2.17}, "dipole_e_Å": 0.06}, {"state": "the surface after the step", "is": "a minimum", "lengths_Å": {"Ge84–Ge2": 2.43}, "stiff_vibrations_per_cm": [2083, 2125, 2150], "bonded_neighbours_Å": {"Ge2": "Si14 2.36, Si4 2.37, Ge84 2.43, Ge5 2.47", "Ge84": "H90 1.53, H89 1.53, Ge5 2.42, Ge2 2.43"}, "hirshfeld_charges_e": {"Ge2": -0.04, "Ge84": 0.16}, "gap_eV": {"r²SCAN+rVV10": 1.77, "HSE06-D3(BJ)": 2.17}, "band_edges_from_the_vacuum_eV": {"r²SCAN+rVV10": {"highest_filled": -4.95, "lowest_empty": -3.19}, "HSE06-D3(BJ)": {"highest_filled": -5.16, "lowest_empty": -2.99}}, "dipole_e_Å": 0.07}, {"state": "the leaving gas", "is": "a molecule of GeH₄", "lengths_Å": {"Ge85–H83": 1.52}, "stiff_vibrations_per_cm": [2156, 2171, 2173, 2175], "bonded_neighbours_Å": {"H83": "Ge85 1.52", "Ge85": "H86 1.52, H88 1.52, H83 1.52, H87 1.52"}, "hirshfeld_charges_e": {"H83": -0.06, "Ge85": 0.25}, "homo_lumo_gap_eV": {"r²SCAN+rVV10": 8.42, "HSE06-D3(BJ)": 8.66}}]}, "structures": {"about": "Positions in Å of the reacting groups and the atoms that hold them, with the vacuum along +z. The slab is periodic in its plane, so two bonded atoms may be printed a cell apart. The minima and saddles are r²SCAN+rVV10's.", "the path's start": "Ge2 3.82 1.33 14.88; Si4 1.90 2.72 14.88; Ge5 5.80 2.72 14.95; Si14 3.84 -0.03 12.93; H83 3.80 0.42 16.12; Ge84 5.94 3.66 17.19; Ge85 4.70 2.23 18.67; H86 5.22 0.79 18.55; H87 4.87 2.69 20.12; H88 3.22 2.24 18.32; H89 7.41 3.65 17.60; H90 5.44 5.10 17.31", "saddle 1": "Ge2 3.83 1.16 15.15; Si4 1.98 2.68 14.87; Ge5 5.75 2.63 14.74; Si14 3.83 0.01 13.02; H83 4.54 1.89 17.05; Ge84 5.86 3.62 16.94; Ge85 4.20 1.95 18.66; H86 4.62 0.55 19.06; H87 4.83 2.96 19.63; H88 2.69 2.15 18.63; H89 7.05 3.28 17.86; H90 5.15 4.85 17.51", "saddle 2": "Ge2 3.76 1.04 15.30; Si4 1.99 2.66 14.89; Ge5 5.73 2.57 14.69; Si14 3.86 0.06 13.04; H83 3.79 2.42 18.18; Ge84 5.72 3.49 16.85; Ge85 3.53 1.13 18.98; H86 4.68 0.16 18.73; H87 3.47 1.50 20.46; H88 2.21 0.53 18.52; H89 6.46 2.76 17.99; H90 4.86 4.60 17.48", "the path's end": "Ge2 3.77 1.30 14.88; Si4 1.90 2.75 14.82; Ge5 5.80 2.72 14.81; Si14 3.84 -0.10 12.98; H83 0.15 3.00 17.86; Ge84 4.82 2.09 16.92; Ge85 0.53 1.84 18.78; H86 1.69 1.07 18.16; H87 0.94 2.39 20.14; H88 -0.67 0.92 18.93; H89 5.74 1.23 17.79; H90 3.86 2.96 17.73"}, "notes_on_the_results": {"doubts": ["At saddle 2 none of the step's own bonds is clearly forming or breaking: each is either well beyond a bond's length or little changed by the unstable mode, in which H83 moves most. So it's either a very loose saddle or that of another motion on the way, such as a group's turning. Values that rest on it are this path's, and a better path may lie lower."]}, "run_times": ["relaxations with the learned potential PET-MAD and D3(BJ) (90 atoms): 26 s on 8 vCPUs (AMD EPYC).", "search for the step's paths with the learned potential PET-MAD and D3(BJ), 2 runs (90 atoms): 2,998 to 5,392 s each on 16 vCPUs (AMD EPYC).", "single points of a molecule or a capped cluster in HSE06-D3(BJ), ωB97M-V, r²SCAN+rVV10, in a triple-zeta basis, in PySCF, 6 runs (5 to 20 atoms): 17 to 221 s each on 8 vCPUs (AMD EPYC, Intel Xeon).", "CCSD(T) of a molecule or a capped cluster in a triple-zeta basis, with MP2 in a quadruple-zeta one, in PySCF, 5 runs (15 to 20 atoms): 234 to 1,822 s each on 16 vCPUs (AMD EPYC).", "CCSD(T) of a molecule or a capped cluster in a triple-zeta basis, with MP2 in a quadruple-zeta one, in PySCF (5 atoms): 13 s on 8 vCPUs (Intel Xeon)."]}